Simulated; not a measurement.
{"formula": "TaNb4C4", "space_group": "I4/m", "property": "surface energy and work function", "of": {"face": "(1 0 1)", "termination": "Nb, with C at 0.35 Å and Nb at 0.76 Å beneath it as cut"}, "method": {"name": "r²SCAN on a slab", "program": "dft", "known_error": "In our r²SCAN tests, work functions were 0.2 eV too low on average and up to 0.7 (37 faces of 16 crystals), and five elements' mean surface energies within 21% of measurement; compounds' are untested."}, "notes": ["The surface stress is rough: in our test on one face of a metal, it went from 0.8 to 1.9 N/m with the mesh and the thickness.", "The cut breaks 30.9 Nb–Nb (3.08 to 3.23 Å), 20.6 Nb–C (2.26 Å) and 13.7 Ta–Nb (3.21 Å) bonds per nm², for the two new faces together.", "The slab is bare and stoichiometric. A learned potential (PET-OMat) chose its cut and starting positions, from which r²SCAN relaxed it. A reconstruction may have been missed, and no other thickness was tried.", "The values leave out spin–orbit coupling."], "values": {"surface_energy_J_per_m2": 2.75, "work_function_eV": 3.29, "tensile_surface_stress_averaged_over_directions_N_per_m": 0.2, "outer_atoms_move_out_from_slab_middle_A": {"Nb": -0.2}}, "structure": {"cell": {"a": 6.998, "c": 4.515}, "sites": [["Ta", "2a", 0, 0, 0], ["Nb", "8h", 0.1918, 0.392, 0], ["C", "8h", 0.097, 0.7013, 0]], "relaxed_in": "r²SCAN", "starting_structure": "a calculated one from the Alexandria database", "slab": {"atoms": 27, "thickness_A": 11.4, "surface_cell": {"a": 5.44, "b": 5.44, "gamma": 80.1}}}, "ground_state": {"method": "r²SCAN", "program": "dft", "energy_above_hull_meV_per_atom": 42, "magnetic_order": "none"}, "run_times": {"this_property": ["The learned potential PET-OMat, first guess at the structure, which DFT may not use (9 atoms): 11 s on 4 vCPUs (Intel Xeon).", "The learned potential PET-OMat, screening and relaxations of candidate slabs, 3 runs (at most 112 atoms): from 37 s (1 face) to 3.3 min (14 faces) on 16 vCPUs (AMD EPYC), summing to 4.6 min.", "r²SCAN relaxation in a fixed cell (45 atoms, 36 k-points, cell with vacuum, 7 steps): 74 s on 4 vCPUs (Intel Xeon 6975P-C).", "r²SCAN relaxation in a fixed cell, 2 runs (27 atoms, cell with vacuum): 39 s (49 k-points, 6 steps) and 44 s (64 k-points, 7 steps) on 16 vCPUs (AMD EPYC).", "r²SCAN single point, 6 runs: from 19 s (45 atoms, 64 k-points, cell with vacuum) to 39 s (9 atoms, 1,856 k-points) on 16 vCPUs (AMD EPYC), summing to 2.9 min.", "Together these used 2.5 vCPU-hours.", "These runs were for 3 cuts of its faces together."]}}